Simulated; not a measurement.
{"formula": "Ag2PtF6", "space_group": "P4_2/mnm", "property": "shifts of the vibrations at Γ with pressure", "method": {"name": "harmonic modes at Γ, from force constants by perturbation theory in r²SCAN, in cells with 2% less and more volume, with the shape and atoms relaxed", "program": "The DFT code, with our own scripts for the modes and their slopes", "known_error": "In our tests on 14 insulators without moments, half of 62 measured slopes, all under 10 cm⁻¹ per GPa, were met within 0.4, and nine in ten within 1.1."}, "notes": ["A Grüneisen parameter is −d ln ν/d ln V, and a slope is that times the frequency over the bulk modulus, both at zero pressure and 0 K.", "A line whose frequency is imaginary or zero is given no shift.", "Under 50 cm⁻¹ neither a Grüneisen parameter nor a slope counts as a value, since a small error in the forces can change them much.", "In our tests, two codes' Grüneisen parameters differed by up to 0.15 for lines above 170 cm⁻¹, and mostly by up to 0.4 for those from 90 to 150, and none under 90 was compared. For a line near 90 cm⁻¹ that pressure softens fast, they were −5.9 and −4.4.", "Polar modes are taken at their transverse frequencies.", "A negative frequency is an imaginary one.", "The values leave out spin–orbit coupling.", "The remaining notes are on the crystal's structure and ground state.", "r²SCAN puts Cu's and Ag's filled d levels too high, so such a compound's gap is typically 1 to 2 eV too narrow, and can close."], "caution": "Some of these results are doubtful; see the notes after them.", "values": {"highest_mode_slope_cm-1_per_GPa": null, "highest_mode_gruneisen_parameter": null, "least_gruneisen_parameter_of_modes_from_50_cm-1": null, "modes": [{"frequency_cm-1": -34, "symmetry": "B1g", "allowed_in": "Raman", "gruneisen_parameter": null, "slope_cm-1_per_GPa": null, "kinetic_energy_and_motion": "F 100%; turns PtF₆ groups"}, {"frequency_cm-1": -24, "symmetry": "A2g", "allowed_in": "neither Raman nor infrared", "gruneisen_parameter": null, "slope_cm-1_per_GPa": null, "kinetic_energy_and_motion": "F 100%; turns PtF₆ groups"}, {"frequency_cm-1": 19, "symmetry": "Eg", "allowed_in": "Raman", "gruneisen_parameter": null, "slope_cm-1_per_GPa": null, "kinetic_energy_and_motion": "Ag 79%, F 21%"}, {"frequency_cm-1": 31, "symmetry": "Eu", "allowed_in": "infrared", "gruneisen_parameter": null, "slope_cm-1_per_GPa": null, "kinetic_energy_and_motion": "Pt 46%, Ag 30%, F 24%; shifts PtF₆ groups"}, {"frequency_cm-1": 75, "symmetry": "Eg", "allowed_in": "Raman", "gruneisen_parameter": null, "slope_cm-1_per_GPa": null, "kinetic_energy_and_motion": "Ag 58%, F 42%"}, {"frequency_cm-1": 81, "symmetry": "B1u", "allowed_in": "neither Raman nor infrared", "gruneisen_parameter": null, "slope_cm-1_per_GPa": null, "kinetic_energy_and_motion": "Ag 65%, Pt 24%"}, {"frequency_cm-1": 90, "symmetry": "Eu", "allowed_in": "infrared", "gruneisen_parameter": null, "slope_cm-1_per_GPa": null, "kinetic_energy_and_motion": "Ag 65%, Pt 19%, F 16%"}, {"frequency_cm-1": 106, "symmetry": "A1g", "allowed_in": "Raman", "gruneisen_parameter": null, "slope_cm-1_per_GPa": null, "kinetic_energy_and_motion": "Ag 98%"}, {"frequency_cm-1": 107, "symmetry": "B1u", "allowed_in": "neither Raman nor infrared", "gruneisen_parameter": null, "slope_cm-1_per_GPa": null, "kinetic_energy_and_motion": "Pt 46%, Ag 31%, F 23%; shifts PtF₆ groups"}, {"frequency_cm-1": 107, "symmetry": "Eg", "allowed_in": "Raman", "gruneisen_parameter": null, "slope_cm-1_per_GPa": null, "kinetic_energy_and_motion": "F 60%, Ag 40%"}, {"frequency_cm-1": 116, "symmetry": "B2g", "allowed_in": "Raman", "gruneisen_parameter": null, "slope_cm-1_per_GPa": null, "kinetic_energy_and_motion": "Ag 95%"}, {"frequency_cm-1": 127, "symmetry": "Eu", "allowed_in": "infrared", "gruneisen_parameter": null, "slope_cm-1_per_GPa": null, "kinetic_energy_and_motion": "Ag 60%, Pt 24%, F 16%"}, {"frequency_cm-1": 130, "symmetry": "A2u", "allowed_in": "infrared", "gruneisen_parameter": null, "slope_cm-1_per_GPa": null, "kinetic_energy_and_motion": "Ag 58%, Pt 30%"}, {"frequency_cm-1": 170, "symmetry": "Eg", "allowed_in": "Raman", "gruneisen_parameter": null, "slope_cm-1_per_GPa": null, "kinetic_energy_and_motion": "F 83%, Ag 17%; turns PtF₆ groups"}, {"frequency_cm-1": 171, "symmetry": "B1g", "allowed_in": "Raman", "gruneisen_parameter": null, "slope_cm-1_per_GPa": null, "kinetic_energy_and_motion": "F 100%; bends PtF₆ groups"}, {"frequency_cm-1": 172, "symmetry": "A2g", "allowed_in": "neither Raman nor infrared", "gruneisen_parameter": null, "slope_cm-1_per_GPa": null, "kinetic_energy_and_motion": "F 100%; bends PtF₆ groups"}, {"frequency_cm-1": 205, "symmetry": "Eg", "allowed_in": "Raman", "gruneisen_parameter": null, "slope_cm-1_per_GPa": null, "kinetic_energy_and_motion": "F 94%; bends PtF₆ groups"}, {"frequency_cm-1": 209, "symmetry": "A1u", "allowed_in": "neither Raman nor infrared", "gruneisen_parameter": null, "slope_cm-1_per_GPa": null, "kinetic_energy_and_motion": "F 100%; bends PtF₆ groups"}, {"frequency_cm-1": 211, "symmetry": "B2u", "allowed_in": "neither Raman nor infrared", "gruneisen_parameter": null, "slope_cm-1_per_GPa": null, "kinetic_energy_and_motion": "F 100%; bends PtF₆ groups"}, {"frequency_cm-1": 224, "symmetry": "Eu", "allowed_in": "infrared", "gruneisen_parameter": null, "slope_cm-1_per_GPa": null, "kinetic_energy_and_motion": "F 84%; bends PtF₆ groups"}, {"frequency_cm-1": 242, "symmetry": "A1g", "allowed_in": "Raman", "gruneisen_parameter": null, "slope_cm-1_per_GPa": null, "kinetic_energy_and_motion": "F 98%; bends PtF₆ groups"}, {"frequency_cm-1": 243, "symmetry": "Eu", "allowed_in": "infrared", "gruneisen_parameter": null, "slope_cm-1_per_GPa": null, "kinetic_energy_and_motion": "F 83%, Pt 17%; bends PtF₆ groups"}, {"frequency_cm-1": 252, "symmetry": "Eu", "allowed_in": "infrared", "gruneisen_parameter": null, "slope_cm-1_per_GPa": null, "kinetic_energy_and_motion": "F 91%; bends PtF₆ groups"}, {"frequency_cm-1": 264, "symmetry": "A2u", "allowed_in": "infrared", "gruneisen_parameter": null, "slope_cm-1_per_GPa": null, "kinetic_energy_and_motion": "F 97%; bends PtF₆ groups"}, {"frequency_cm-1": 266, "symmetry": "B2g", "allowed_in": "Raman", "gruneisen_parameter": null, "slope_cm-1_per_GPa": null, "kinetic_energy_and_motion": "F 95%; bends PtF₆ groups"}, {"frequency_cm-1": 268, "symmetry": "B1u", "allowed_in": "neither Raman nor infrared", "gruneisen_parameter": null, "slope_cm-1_per_GPa": null, "kinetic_energy_and_motion": "F 93%; bends PtF₆ groups"}, {"frequency_cm-1": 303, "symmetry": "B1u", "allowed_in": "neither Raman nor infrared", "gruneisen_parameter": null, "slope_cm-1_per_GPa": null, "kinetic_energy_and_motion": "F 93%; bends PtF₆ groups"}, {"frequency_cm-1": 309, "symmetry": "A2u", "allowed_in": "infrared", "gruneisen_parameter": null, "slope_cm-1_per_GPa": null, "kinetic_energy_and_motion": "F 89%; bends PtF₆ groups"}, {"frequency_cm-1": 526, "symmetry": "B2g", "allowed_in": "Raman", "gruneisen_parameter": null, "slope_cm-1_per_GPa": null, "kinetic_energy_and_motion": "F 100%; stretches Pt–F"}, {"frequency_cm-1": 530, "symmetry": "A1g", "allowed_in": "Raman", "gruneisen_parameter": null, "slope_cm-1_per_GPa": null, "kinetic_energy_and_motion": "F 100%; stretches Pt–F"}, {"frequency_cm-1": 531, "symmetry": "Eu", "allowed_in": "infrared", "gruneisen_parameter": null, "slope_cm-1_per_GPa": null, "kinetic_energy_and_motion": "F 82%, Pt 18%; stretches Pt–F antisymmetrically"}, {"frequency_cm-1": 531, "symmetry": "A2u", "allowed_in": "infrared", "gruneisen_parameter": null, "slope_cm-1_per_GPa": null, "kinetic_energy_and_motion": "F 80%, Pt 20%; stretches Pt–F antisymmetrically"}, {"frequency_cm-1": 537, "symmetry": "Eg", "allowed_in": "Raman", "gruneisen_parameter": null, "slope_cm-1_per_GPa": null, "kinetic_energy_and_motion": "F 100%; stretches Pt–F antisymmetrically"}, {"frequency_cm-1": 538, "symmetry": "B2g", "allowed_in": "Raman", "gruneisen_parameter": null, "slope_cm-1_per_GPa": null, "kinetic_energy_and_motion": "F 100%; stretches Pt–F"}, {"frequency_cm-1": 538, "symmetry": "A1g", "allowed_in": "Raman", "gruneisen_parameter": null, "slope_cm-1_per_GPa": null, "kinetic_energy_and_motion": "F 100%; stretches Pt–F"}, {"frequency_cm-1": 539, "symmetry": "Eu", "allowed_in": "infrared", "gruneisen_parameter": null, "slope_cm-1_per_GPa": null, "kinetic_energy_and_motion": "F 83%, Pt 17%; stretches Pt–F antisymmetrically"}, {"frequency_cm-1": 569, "symmetry": "B1u", "allowed_in": "neither Raman nor infrared", "gruneisen_parameter": null, "slope_cm-1_per_GPa": null, "kinetic_energy_and_motion": "F 81%, Pt 19%; stretches Pt–F antisymmetrically"}], "bulk_modulus_GPa": 50, "percent_change_of_axes_for_1_percent_of_volume": {"a": 0.55, "c": -0.11}}, "structure": {"cell": {"a": 5.173, "c": 10.523}, "sites": [["Ag", "4e", 0, 0, 0.3376], ["Pt", "2a", 0, 0, 0], ["F", "4f", 0.2675, 0.2675, 0], ["F", "8j", 0.3214, 0.3214, 0.3614]], "relaxed_in": "r²SCAN", "starting_structure": "a calculated one from the Open Quantum Materials Database"}, "ground_state": {"method": "r²SCAN", "program": "dft", "energy_above_hull_meV_per_atom": 0, "magnetic_order": "none"}, "notes_on_the_results": {"notes": ["The line at 19 cm⁻¹ would turn imaginary within the range of volume, so its slope holds only close to the relaxed crystal.", "An imaginary frequency means that in r²SCAN the crystal would distort along that vibration. Moving the atoms along the vibration at 34i cm⁻¹ would lower the space group to Pnnm.", "No shift counts as a value, since the structure is unstable as calculated.", "Its harmonic spectrum, by frozen waves, has a mode of 34i cm⁻¹ at Γ, so the crystal may distort at 0 K, and all of this is for the undistorted structure."]}, "run_times": {"this_property": ["r²SCAN relaxation in a fixed cell, 7 runs (18 atoms, 128 k-points): from 7 s (1 step) to 11 s (3 steps) on 16 vCPUs (AMD EPYC), summing to 66 s.", "r²SCAN DFPT Γ-point phonons with their ground state, 3 runs (18 atoms, 64 k-points): 61 to 77 s each on 16 vCPUs (Intel Xeon), summing to 3.4 min.", "Together these used 73 vCPU-minutes."]}}